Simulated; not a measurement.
{"formula": "CuSbTe2", "space_group": "Pnma", "property": "relaxed structure and formation energy", "method": {"name": "r²SCAN+rVV10", "program": "dft", "known_error": "On layered crystals in our tests, it missed measured formation enthalpies by 0.08 eV per atom and volumes by 1.9% on average. Its competing phases and elements may have used any of our builds. Put on one zero, their energies agreed within 0.13 meV per atom in nine of ten, but about one magnetic run in fifty ended in another state."}, "notes": ["A learned potential took the relaxation's first steps, and DFT finished it. No distortion of lower symmetry was looked for, except any that an order of spins or orbitals brings, so the crystal may be unstable against one.", "The values with spin–orbit coupling rest on a further run, with no atom moved. All the others leave it out.", "The hull is built from a list of measured and predicted phases of these elements, in the same method. Most of those were relaxed by a learned potential and then loosely by DFT, which in a few left the potential's cell as it was.", "In our tests the cohesive energies of 22 transition metals missed by 0.4 eV per atom on average, and a compound carries its elements' errors in proportion.", "A label such as Te1 counts that element's sites, in the structure's order.", "The formation energy is relative to fcc Cu, rhombohedral Sb and trigonal Te.", "r²SCAN+rVV10 puts Cu's and Ag's filled d levels too high, so such a compound's gap is typically 0.6 to 1.1 eV too narrow, and can close."], "caution": "Some of these results are doubtful; see the notes after them.", "structure": {"cell": {"a": 6.811, "b": 4.259, "c": 15.766}, "sites": [["Cu", "4c", 0.2373, 0.25, 0.1723], ["Sb", "4c", 0.2788, 0.25, 0.9442], ["Te", "4c", 0.1106, 0.25, 0.3253], ["Te", "4c", 0.3765, 0.25, 0.5979]], "relaxed_in": "r²SCAN+rVV10", "before_relaxation": {"source": "a calculated one from the Alexandria database", "space_group": "Pnma", "cell": {"a": 6.932, "b": 4.335, "c": 15.87}, "sites": [["Cu", "4c", 0.2446, 0.25, 0.1709], ["Sb", "4c", 0.2713, 0.25, 0.944], ["Te", "4c", 0.1165, 0.25, 0.3252], ["Te", "4c", 0.3697, 0.25, 0.5967]]}}, "values": {"formation_energy_eV_per_atom": -0.083, "energy_above_hull_meV_per_atom": 22, "cohesive_energy_eV_per_atom": 3.07, "band_gap_eV": 0.42, "gap_is_direct": false, "least_direct_gap_eV": 0.71, "density_g_per_cm3": 6.4, "volume_Å3_per_atom": 28.58, "magnetic_order": "none", "formation_energy_with_spin_orbit_eV_per_atom": -0.075, "band_gap_with_spin_orbit_eV": 0.33, "least_direct_gap_with_spin_orbit_eV": 0.52, "dimensions_of_bonding": 2, "is_polar": false, "nearest_neighbours_Å": {"Cu–Te": 2.54, "Sb–Te": 2.82}, "neighbours": {"Cu": "4 Te (1 at 2.54, 2 at 2.55 and 1 at 2.56 Å) [CuTe₄ tetrahedron]", "Sb": "5 Te (1 at 2.82, 2 at 2.93 and 2 at 3.39 Å)", "Te1": "2 Cu at 2.54 and 2.56 Å (111° apart) and 2 Sb at 2.93 Å", "Te2": "2 Cu at 2.55 Å (113° apart) and 3 Sb (1 at 2.82 and 2 at 3.39 Å)"}, "shortest_distances_of_other_pairs_Å": {"Cu–Sb": 3.61}, "lowest_mixture_of_other_formulas": [{"formula": "Sb2Te3", "space_group": "R-3m", "share_of_atoms": 0.625, "formation_energy_eV_per_atom": -0.128, "structure_is_from": "the Materials Project"}, {"formula": "Cu7Te4", "space_group": "P-3m1", "share_of_atoms": 0.344, "formation_energy_eV_per_atom": -0.071, "structure_is_from": "OQMD"}, {"formula": "Cu", "share_of_atoms": 0.031}], "energy_above_that_mixture_meV_per_atom": 22}, "notes_on_the_results": {"notes": ["With a gap as narrow as this crystal's, r²SCAN+rVV10 can put the wrong valley lowest, as it does in Ge.", "Through its 4 Te, Cu shares an edge with 1 Sb, and corners with 4 Cu (Cu–Te–Cu 111 to 113°) and 8 Sb. Through its 5 Te, Sb shares edges with 1 Cu and 4 Sb, and corners with 8 Cu.", "The strongest bonds, judged by their lengths, form layers, and the shortest contact between those is Sb–Te at 3.39 Å. The longer bonds between the layers would make it count as three-dimensional if all were about 0.1 Å shorter, so calling it layered says little about how firmly the layers hold.", "Learned potentials relaxed some other structures of this formula and put them higher, and DFT didn't calculate them, so one may still be lower.", "No moments survive from a start with parallel spins.", "The band gap is indirect, from a point near k = (0, 0, 0.33) to a point near k = (0.5, 0.43, 0.46). The least direct gap lies at a point near k = (0.25, 0, 0). Here k is in the reciprocal axes of the conventional cell."]}, "run_times": {"relaxation_and_ground_state": ["The learned potential PET-MAD, first guess at the structure, which DFT may not use (16 atoms): 10 s on 4 vCPUs (Intel Xeon).", "r²SCAN+rVV10 single point, 2 runs (16 atoms, 24 k-points): 24 s and 51 s (spin-polarised) on 4 vCPUs (AMD EPYC).", "r²SCAN+rVV10 single point (16 atoms, 96 k-points): 13 s on 16 vCPUs (AMD EPYC).", "r²SCAN+rVV10 relaxation, 2 runs (16 atoms): 19 s (84 k-points, 5 steps) and 29 s (48 k-points, 11 steps) on 16 vCPUs (AMD EPYC).", "r²SCAN+rVV10 single point with band energies, 4 runs (16 atoms, 48 k-points): from 7 s (bands at 23 k-points) to 26 s (bands at 91 k-points) on 16 vCPUs (AMD EPYC), summing to 55 s.", "r²SCAN+rVV10+SOC single point with band energies (16 atoms, 24 k-points, bands at 17 k-points): 28 s on 16 vCPUs (Intel Xeon).", "Together these used 44 vCPU-minutes."]}}